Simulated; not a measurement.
{"formula": "C16H16N2OS", "space_group": "P-1", "property": "relaxed structure and formation energy", "method": {"name": "r²SCAN+rVV10", "program": "dft", "known_error": "On molecular and organic crystals with hydrogen in our tests, none with a Hubbard U, it put 14 formation energies 0.1 eV per atom below their measured enthalpies, and made volumes 5% too small, on average. Its competing phases and elements may have used any of our builds. Put on one zero, their energies agreed within 0.13 meV per atom in nine of ten, but about one magnetic run in fifty ended in another state."}, "notes": ["The hull is built from a list of measured and predicted phases of these elements, in the same method. Most of those were relaxed by a learned potential and then loosely by DFT, which in a few left the potential's cell as it was.", "The formation energy leaves out zero-point energy, which matters with so much hydrogen, and in our tests those of compounds rich in N–H bonds lay 0.06 to 0.19 eV per atom below their measured enthalpies.", "The cohesive energy is relative to free atoms, and not to free molecules.", "An organic compound can lie far above the hull and still keep, since its bonds change only over high barriers.", "The groups are judged by their atoms' distances, and leave out bonds to metals.", "A label such as C1 counts that element's sites, in the structure's order.", "The formation energy is relative to graphite, H₂ molecules, O₂ molecules, N₂ molecules and orthorhombic S₈.", "Our list of phases has no other structure of this formula, so none was compared.", "In a crystal of molecules, the gap in r²SCAN+rVV10 was typically 35 to 45% narrower than by G₀W₀ in our tests."], "structure": {"cell": {"a": 6.268, "b": 9.777, "c": 11.304, "alpha": 78.62, "beta": 91.14, "gamma": 88.59}, "sites": [["C", "2i", 0.014, 0.1074, 0.3255], ["C", "2i", -0.0016, 0.7856, 0.194], ["C", "2i", 0.0098, 0.6211, 0.8038], ["C", "2i", 0.0298, 0.6591, 0.4005], ["C", "2i", 0.1118, 0.6924, 0.2845], ["C", "2i", 0.1593, 0.2917, 0.1782], ["C", "2i", 0.1674, 0.2863, 0.576], ["C", "2i", 0.17, 0.1551, 0.2429], ["C", "2i", 0.1567, 0.8066, 0.6541], ["C", "2i", 0.1676, 0.6686, 0.721], ["C", "2i", 0.1998, 0.1594, 0.7822], ["C", "2i", 0.2832, 0.1974, 0.6673], ["C", "2i", 0.3192, 0.0579, 0.8789], ["C", "2i", 0.3215, 0.8648, 0.5653], ["C", "2i", 0.3485, 0.5734, 0.7052], ["C", "2i", 0.403, 0.6036, 0.1695], ["H", "2i", 0.0213, -0.0001, 0.3741], ["H", "2i", 0.018, 0.5144, 0.8543], ["H", "2i", 0.0623, 0.8137, 0.1048], ["H", "2i", 0.122, 0.5901, 0.4712], ["H", "2i", 0.2325, 0.3149, 0.4866], ["H", "2i", 0.2988, 0.9506, 0.8666], ["H", "2i", 0.2796, 0.3291, 0.1128], ["H", "2i", 0.2994, 0.085, 0.2283], ["H", "2i", 0.3037, 0.9781, 0.5422], ["H", "2i", 0.2623, 0.0641, 0.9684], ["H", "2i", 0.3031, 0.8236, 0.4827], ["H", "2i", 0.3645, 0.5094, 0.8894], ["H", "2i", 0.3761, 0.5662, 0.347], ["H", "2i", 0.439, 0.1563, 0.6494], ["H", "2i", 0.4898, 0.0778, 0.8778], ["H", "2i", 0.4837, 0.8365, 0.5999], ["O", "2i", 0.4302, 0.5721, 0.6074], ["N", "2i", 0.307, 0.6246, 0.2695], ["N", "2i", 0.4199, 0.4868, 0.8109], ["S", "2i", 0.3303, 0.6704, 0.0259]], "relaxed_in": "r²SCAN+rVV10", "before_relaxation": {"source": "a measured one from the Crystallography Open Database", "space_group": "P-1", "cell": {"a": 6.44, "b": 10.201, "c": 11.415, "alpha": 77.31, "beta": 89.9, "gamma": 86.47}, "sites": [["C", "2i", 0.0059, 0.119, 0.3173], ["C", "2i", 0.0074, 0.7856, 0.1938], ["C", "2i", 0.0146, 0.6161, 0.8035], ["C", "2i", 0.035, 0.66, 0.3974], ["C", "2i", 0.1164, 0.6933, 0.2832], ["C", "2i", 0.1512, 0.2991, 0.1779], ["C", "2i", 0.1571, 0.2846, 0.5797], ["C", "2i", 0.1594, 0.1659, 0.2386], ["C", "2i", 0.1615, 0.7974, 0.6606], ["C", "2i", 0.1706, 0.6631, 0.724], ["C", "2i", 0.187, 0.1594, 0.7828], ["C", "2i", 0.268, 0.1962, 0.67], ["C", "2i", 0.3049, 0.06, 0.8809], ["C", "2i", 0.3256, 0.8549, 0.5738], ["C", "2i", 0.3489, 0.5689, 0.707], ["C", "2i", 0.4011, 0.6034, 0.168], ["H", "2i", 0.014, 0.0288, 0.357], ["H", "2i", 0.022, 0.5265, 0.8446], ["H", "2i", 0.0645, 0.8107, 0.1179], ["H", "2i", 0.1097, 0.6004, 0.4584], ["H", "2i", 0.2123, 0.3069, 0.5031], ["H", "2i", 0.2244, 0.9832, 0.9082], ["H", "2i", 0.2561, 0.3312, 0.1252], ["H", "2i", 0.2698, 0.1077, 0.226], ["H", "2i", 0.2887, 0.9482, 0.5404], ["H", "2i", 0.3302, 0.1018, 0.9467], ["H", "2i", 0.3357, 0.8067, 0.5103], ["H", "2i", 0.3559, 0.4937, 0.8761], ["H", "2i", 0.3782, 0.5919, 0.3329], ["H", "2i", 0.3992, 0.161, 0.6542], ["H", "2i", 0.4352, 0.0318, 0.8505], ["H", "2i", 0.4572, 0.8463, 0.615], ["O", "2i", 0.423, 0.564, 0.6099], ["N", "2i", 0.3091, 0.625, 0.2675], ["N", "2i", 0.4253, 0.4874, 0.8129], ["S", "2i", 0.3295, 0.6691, 0.0266]]}}, "values": {"formation_energy_eV_per_atom": -0.102, "energy_above_hull_meV_per_atom": 155, "cohesive_energy_eV_per_atom": 5.0, "band_gap_eV": 2.55, "gap_is_direct": false, "least_direct_gap_eV": 2.63, "density_g_per_cm3": 1.39, "volume_Å3_per_atom": 9.43, "magnetic_order": "none", "covalent_groups_of_non_metals_per_formula_unit": {"C16H16N2OS": 1}, "dimensions_of_bonding": 0, "is_polar": false, "nearest_neighbours_Å": {"H–N": 1.02, "C–H": 1.08, "C–O": 1.23, "C–N": 1.34, "C–C": 1.39, "C–S": 1.67}, "neighbours": {"C1, C2, C3, C4, C6, C7, C8 and C12": "1 H at 1.08 to 1.09 Å and 2 C at 1.39 to 1.40 Å (C–C–C 119 to 122°)", "C5": "2 C at 1.40 Å and 1 N at 1.41 Å", "C9, C10 and C11": "3 C at 1.39 to 1.50 Å", "C13 and C14": "3 H at 1.09 to 1.10 Å and 1 C at 1.50 Å", "C15": "1 O at 1.23 Å, 1 N at 1.38 Å and 1 C at 1.49 Å", "C16": "2 N at 1.34 and 1.39 Å (115° apart) and 1 S at 1.67 Å", "H1, H2, H3, H4, H5, H6, H7, H8, H9, H10, H11, H14, H15 and H16": "1 C at 1.08 to 1.10 Å", "H12": "1 N at 1.02 Å, facing 1 S at 2.42 Å (N–H···S 150°)", "H13": "1 N at 1.03 Å, facing 1 O at 1.79 Å (N–H···O 140°)", "O": "1 C at 1.23 Å", "N1 and N2": "1 H at 1.02 to 1.03 Å and 2 C at 1.34 to 1.41 Å (C–N–C 129 to 131°)", "S": "1 C at 1.67 Å"}, "lowest_mixture_of_other_formulas": [{"formula": "C", "share_of_atoms": 0.403}, {"formula": "(NH4)2S", "space_group": "Fm-3m", "share_of_atoms": 0.306, "formation_energy_eV_per_atom": -0.377, "structure_is_from": "OQMD"}, {"formula": "CH4", "space_group": "I-43m", "share_of_atoms": 0.208, "formation_energy_eV_per_atom": -0.258, "structure_is_from": "the Materials Project"}, {"formula": "H2O", "space_group": "R-3", "share_of_atoms": 0.083, "formation_energy_eV_per_atom": -1.067, "structure_is_from": "the Materials Project"}], "energy_above_that_mixture_meV_per_atom": 155}, "measured": ["Measured at 298 K: a = 6.440 Å, b = 10.201 Å, c = 11.415 Å, α = 77.31°, β = 89.90° and γ = 86.47° (Yamin et al., Acta Crystallographica E, 2008; COD 2218826). The relaxed volume is 7.0% smaller. In the measured cell, the relaxed fractional coordinates put every atom but H within 0.15 Å of its measured place, and every H within 0.79 Å. A measured place of H is often rough, above all where it was found with X-rays, which hardly see H and put it too near the atom that it is bonded to."], "notes_on_the_results": {"notes": ["DFT reaches this structure both by itself and after a learned potential has taken the relaxation's first steps. No distortion of lower symmetry was looked for, except any that an order of spins or orbitals brings, so the crystal may be unstable against one.", "Its volume ends 7% smaller than in the measured structure from which it began. The calculation leaves out thermal and zero-point expansion.", "The strongest bonds, judged by their lengths, form separate C₁₆H₁₆ON₂S groups, and the shortest contact between those is H–H at 2.21 Å. Between atoms other than H it is O–O at 3.17 Å.", "No moments survive from a start with parallel spins.", "The band gap is indirect, from the zone-boundary point k = (0, 0, 0.5) to the zone-boundary point k = (0.5, 0.5, 0.5). The least direct gap lies at the zone-boundary point k = (0.5, 0.5, 0.5). Here k is in the reciprocal axes of the conventional cell."]}, "run_times": {"relaxation_and_ground_state": ["The learned potential PET-MAD, first guess at the structure, which DFT may not use (72 atoms): 37 s on 4 vCPUs (Intel Xeon).", "r²SCAN+rVV10 single point, 2 runs (72 atoms, 12 k-points, spin-polarised): 26 to 32 s each on 16 vCPUs (Intel Xeon).", "r²SCAN+rVV10 relaxation, 4 runs (72 atoms): from 9 s (16 k-points, 2 steps) to 36 s (12 k-points, 13 steps) on 16 vCPUs, summing to 86 s.", "r²SCAN+rVV10 single point with band energies, 2 runs (72 atoms, 16 k-points): 28 s (bands at 29 k-points) and 39 s (bands at 96 k-points) on 16 vCPUs (Intel Xeon).", "Together these used 59 vCPU-minutes."]}}